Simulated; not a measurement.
{"formula": "Cd2SnGeP4", "space_group": "I-4", "property": "point defect", "of": {"defect": "Sn on Cd's site", "site": ["Cd", "2a", 0, 0, 0]}, "method": {"name": "r²SCAN supercell at one k-point, searched from several starting structures in PBEsol, corrected for its size, and set against HSE06's band edges", "program": "VASP 6.6.1, with our DFT code for the band edges and the permittivity, and pydefect 0.10.1 for the correction", "known_error": "This sort of defect wasn't checked systematically, but donors' levels deeper than 0.1 eV were 0.4 eV from measured ones on average, and anion vacancies' 0.6 eV; formation energies were 0.5 eV off for Schottky and Frenkel pairs, nearly all in halides, and a like calculation of neutral oxygen vacancies was 0.8 eV off."}, "notes": ["Only the nearest neighbours are listed, so longer bonds may be left out."], "caution": "Some of these results are doubtful; see the notes after them.", "values": {"host_band_gap_eV": 1.4, "stable_charges": [2, 1], "further_charges_may_be_stable": true, "transition_levels": [{"charges": "+2/+1", "above_valence_band_eV": null, "below_conduction_band_eV": null}], "formation_energy_with_fermi_level_at_valence_band_top_eV": {"+2": -0.86, "+1": null}, "formation_energy_with_fermi_level_in_mid_gap_eV": 0.54, "growth_for_these_energies": {"favours_the_defect": "most", "chemical_potentials_from_elements_at_0_K_eV": {"Sn": -0.03, "Cd": -0.54}, "in_equilibrium_with": ["solid CdSnP₂ from the Materials Project", "solid SnP from our own calculations"]}, "opposite_growth": {"chemical_potentials_from_elements_at_0_K_eV": {"Sn": -0.1, "Cd": -0.07}, "in_equilibrium_with": ["solid CdSnP₂ from the Materials Project", "solid CdP₂ from the Materials Project", "solid Cd₃P₂ from the Materials Project"], "adds_to_formation_energy_eV": 0.54}, "unpaired_electrons": {"+2": 0, "+1": 1}}, "structure": {"cell": {"a": 5.845, "c": 11.227}, "sites": [["Cd", "2a", 0, 0, 0], ["Cd", "2c", 0, 0.5, 0.25], ["Sn", "2b", 0, 0, 0.5], ["Ge", "2d", 0, 0.5, 0.75], ["P", "8g", 0.2293, 0.2649, 0.6309]], "relaxed_in": "r²SCAN", "starting_structure": "a calculated one from the Open Quantum Materials Database"}, "ground_state": {"method": "r²SCAN", "program": "our DFT code", "energy_above_hull_meV_per_atom": 4, "magnetic_order": "none"}, "notes_on_the_results": {"notes": ["Charges from +2 to −4 were calculated, in a supercell of 48 atoms whose images lie 10.8 Å apart. There, at one mean-value k-point, away from Γ, VASP relaxed 27 defect structures with PBEsol, and then, with r²SCAN, the best at each charge that the defect held. A relaxation stops, often at its first step in the second functional, once it is predicted to gain under 4 meV more in the first or 8 meV in the second, and that gain is counted. One that runs out of steps may have up to 50 meV left. The size correction (after Kumagai and Oba) uses a static permittivity of 13.4. Of two sites it is on the one that is lowest at a charge of +2, by 0.11 eV in PBEsol. Its other charges were started only there, and on another site its levels may differ.", "Aligned by the mean electrostatic potential, HSE06's valence-band top lies 0.25 eV below r²SCAN's, and its conduction-band bottom 0.13 eV above r²SCAN's, whose gap is 1.01 eV with the supercell's settings. These values leave out spin–orbit coupling, which hardly changes the ground state's gap. Unless it is said below, a deep level stays put while those edges move, so its depth changes by that edge's shift.", "It isn't known whether the defect can turn negative.", "At a charge of +2, it has 4 P at 2.54 Å, where Cd had 4 P at 2.56 Å. At a charge of +1 the defect has the localised electron. 27% of its orbital is on one Sn, with 39% in all on four P nearby. The Sn's 4 bonds to P, of 2.54 Å, lengthen by 0.08 Å.", "At a charge of 0 it or the atoms near it can rearrange, but the best such structure that was found misses being stable by 0.03 eV where it comes nearest: it has 4 P at 2.66 to 2.78 Å, where Cd had 4 P at 2.56 Å, and lies 0.5 Å off the site.", "These energies put the crystal 4 meV per atom above its competing phases of other formulas, which is within the functional's error, so it is taken as level with them, which narrows the chemical potentials' range or fixes them.", "The following capture's numbers are only for information, and aren't settled, since the energy of one of its two charges isn't. At a charge of +1 the defect can capture a hole from the valence-band top, which frees 1.09 eV. The atoms then move, by 1.9 amu^½ Å in mass-weighted distance, and give 0.22 eV to phonons, so the emission peaks at 0.87 eV. Of that relaxation, 0.04 eV is the correction for the cell's size, mostly for the ions' polarisation beyond it. The motion and its forces are only those within the cell. By the forces that set off that motion, the phonons' mean energy is 32 meV, and so the Huang–Rhys factor is 6.8. That makes the band 0.20 eV wide at half its height in the cold, and 0.27 eV at 300 K. The two states' parabolas cross 0.87 eV up, which is the classical barrier to capture without light. Any error in HSE06's gap passes into these energies.", "At a charge of −4 at least one starting structure didn't settle, or rearranged the whole cell, and is left out.", "These further numbers aren't settled. By r²SCAN's own states, at +2, +1, 0, −1, −2, −3 and −4, without the trapped one, (+1/0) lies 0.04 eV below the conduction-band bottom.", "At a charge of +1 the electron is loosely trapped. In our tests such ones came out up to 1.1 eV deeper than in HSE06, so that charge's energy and levels aren't settled. Whether a charge more negative than +1 is stable isn't known, since that turns on an energy that this method can't give.", "These numbers aren't settled, and are only for information. With the Fermi level at the valence-band top, the formation energy came out at 0.23 eV at a charge of +1, 1.62 eV or less at 0, 3.55 eV at −1, 5.24 eV at −2, 7.75 eV at −3 and 9.71 eV at −4. A bound isn't a run's energy, but that of the next charge with a weakly bound carrier added. A localised carrier's energy is from an orbital of the distorted cell without it, and moves with its band edge from r²SCAN to HSE06. Counted from the valence-band top, the runs put the level (+2/+1) at 1.09 eV.", "With the Fermi level less than 0.43 eV above the valence-band top its energy is below zero, so it would form until it had pushed the Fermi level back.", "The remaining notes are on the crystal's structure and ground state.", "At its size, the gap in r²SCAN is typically 20 to 40% too narrow, by our tests, and can be under half the real one."]}, "run_times": {"this_property": ["Our DFT code, r²SCAN single point (8 atoms, 4×4×4 k-mesh): 6 s on 4 vCPUs (Intel Xeon 6975P-C).", "Our DFT code, HSE06 single point with band energies (8 atoms, 75 k-points, bands at 3 k-points): 63 s on 16 vCPUs (AMD EPYC).", "Our DFT code, r²SCAN single point with band energies (8 atoms, 5×5×5 k-mesh, bands at 4 k-points): 11 s on 4 vCPUs (AMD EPYC).", "Our DFT code, r²SCAN DFPT Γ-point phonons, permittivity and Born charges with their ground state (8 atoms, 128 k-points, further k-points of its own for the field's response): 97 s on 16 vCPUs (AMD EPYC).", "pydefect, finite-size charge corrections, 35 runs: 2 to 3 s each on 4 vCPUs, summing to 73 s.", "Its runs, timed or not, include those on the perfect crystal, and any on an element, but not those behind its hull of competing phases."]}}